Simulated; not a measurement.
{"formula": "MgVO3", "space_group": "Pnma", "property": "magnetic ordering temperature, exchange couplings and magnons", "method": {"name": "r²SCAN+U (U = 1 eV on V) fit to collinear orders' energies, with a classical Monte Carlo", "program": "The DFT code and UppASD 6.0.2", "known_error": "On oxides and fluorides with a U it was mostly too low, and came within a quarter of the measured ordering temperature for 7 of 9 in our first test but only 1 of 11 in a second, where it gave 0.1 to 2 times the measured one, and it was far too high for a ferromagnetic iodide."}, "notes": ["The couplings are from the energies of collinear orders, with the relaxed crystal held. 20 runs were made, in cells of up to 40 atoms. The k-meshes have 48 to 96 points.", "The magnons are from linear spin-wave theory without anisotropy.", "The Curie–Weiss temperature is much rougher than an ordering temperature, and can have the wrong sign where couplings compete.", "A coupling's neighbours are the number of such pairs that an atom of its first site has, on average.", "With the same couplings, quantum spins S would have mean-field and Curie–Weiss temperatures (S + 1)/S times as large as these classical ones.", "With a U the couplings and magnons may still be too strong. Classical spins order too low, which can hide that in the temperature.", "The remaining notes are on the crystal's structure and ground state.", "r²SCAN+U can choose the wrong magnetic order, or give one to a crystal that really has none.", "A U can give moments to a compound with one d electron that really has none, as it does the metal SrVO₃, and VO₂, whose ions really pair."], "caution": "Some of these results are doubtful; see the notes after them.", "structure": {"cell": {"a": 5.155, "b": 7.388, "c": 5.002}, "sites": [["Mg", "4c", 0.0567, 0.25, 0.4918], ["V", "4a", 0, 0, 0], ["O", "4c", 0.4417, 0.25, 0.6224], ["O", "8d", 0.1979, 0.5642, 0.6754]], "relaxed_in": "r²SCAN+U (U = 1 eV on V)", "starting_structure": "a calculated one from the Alexandria database"}, "values": {"neel_temperature_K": 102, "mean_field_temperature_K": 152, "curie_weiss_temperature_K": 46, "model_keeps_the_order": true, "magnon_bandwidth_meV": 128, "fastest_magnon_speed_km_per_s": 15, "slowest_magnon_speed_km_per_s": 12, "mean_spins_with_what_they_induce_μB": {"V": 1.0}, "chief_couplings": [{"pair": "V–V", "distance_Å": 3.59, "neighbours": 4, "spins": "parallel", "J_meV": 6.3}, {"pair": "V–V", "distance_Å": 3.69, "neighbours": 2, "spins": "opposed", "J_meV": -9.0}, {"pair": "V–V", "distance_Å": 5.0, "neighbours": 2, "spins": "parallel", "J_meV": 0.6}, {"pair": "V–V", "distance_Å": 5.15, "neighbours": 4, "spins": "opposed", "J_meV": 0.8}, {"pair": "V–V", "distance_Å": 5.15, "neighbours": 4, "spins": "opposed", "J_meV": 0.26}, {"pair": "V–V", "distance_Å": 7.18, "neighbours": 2, "spins": "parallel", "J_meV": -0.46}]}, "measured": ["Measured on MgVO3 (Cmc21): Néel temperature 5.2 K (give or take 0.5, by electron spin resonance and susceptibility)."], "ground_state": {"method": "r²SCAN+U", "program": "dft", "energy_above_hull_meV_per_atom": 79, "magnetic_order": "antiferromagnetic"}, "notes_on_the_results": {"notes": ["They are fitted to E = −Σ J e·e over pairs of unit vectors, so a positive J favours parallel spins. There are 10 couplings, out to 7.4 Å, which take in those of longer bonds. Of the couplings, 4 are too small to tell from none, and taken as none. The fit has no separate term for one bond within that reach, at 7.18 Å, so its coupling is either missing or taken in by others. The fit misses the energies by 0.43 meV per spin, where those energies span 43 meV per spin. With only 7 of the couplings it misses by 0.62, so the others may be standing in for something else, and the results are rough.", "All of one atom's couplings add up to: V +39.3 meV. In such a sum each counts as positive where it favours this order. In the model, parallel spins lie 14 meV per spin above this order, with the structure held.", "In the model this order is stable against every small turn, so no spiral, canting or other order lies lower.", "The remaining notes are on the crystal's structure and ground state.", "The crystal lies 79 meV per atom above another structure of this formula, one from the Materials Project in space group Cmcm."]}, "run_times": {"this_property": ["r²SCAN+U single point, 19 runs (spin-polarised): from 10 s (20 atoms, 96 k-points) to 42 s (40 atoms, 54 k-points) on 16 vCPUs (AMD EPYC), summing to 7.0 min.", "r²SCAN+U single point (20 atoms, 96 k-points, spin-polarised): 25 s on 4 vCPUs (AMD EPYC).", "UppASD, classical Heisenberg Monte Carlo temperature scan with the model's ground state and spin waves (4 spins and 36 couplings per cell, supercells of some thousands of spins): 26 s on 16 vCPUs (AMD EPYC).", "Together these used 2.0 vCPU-hours."]}}